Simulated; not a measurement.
{"material": "amorphous Ta₇₈Nb₁₂Hf₁₀ oxide", "nominal_atomic_percent": {"Hf": 2.9, "Nb": 3.48, "O": 71.01, "Ta": 22.61}, "how_its_cells_were_made": "The learned potential PET-MAD-S 1.6 cooled 6 melts of about 100 atoms (starting temperature 4300 to 4500 K) at 95 to 99 K/ps, with its pressure corrected to DFT's, to 45% of their starting temperature, and then to 300 K in a few ps. VASP, in r²SCAN+rVV10 without spin, then relaxed each glass's atoms and volume at 0 K. Springs kept the hot anions from pairing. So fast a quench leaves more disorder than a real glass has, and the composition may really crystallise or unmix.", "cell": "Number 3 of 6. One cell's values scatter about the glass's.", "atoms_in_the_cell": {"Hf": 3, "Nb": 3, "O": 71, "Ta": 23}, "structure": {"method": "A learned potential's quench, last relaxed in r²SCAN+rVV10 by our DFT code.", "cubic_cell_side_angstrom": 11.33, "positions_angstrom": {"Hf": [[2.57, 11.15, 1.88], [5.94, 1.2, 8.76], [4.42, 7.61, 9.06]], "Nb": [[0.93, 7.3, 3.31], [10.84, 7.32, 0.65], [10.6, 0.97, 0.81]], "O": [[0.24, 2.74, 0.27], [3.03, 9.31, 2.93], [4.23, 0.19, 8.4], [8.92, 6.95, 8.67], [7.58, 1.41, 4.09], [3.96, 9.85, 5.57], [3.89, 7.09, 11.05], [2.93, 5.08, 5.29], [2.71, 6.53, 2.73], [2.16, 5.1, 7.84], [6.63, 4.28, 11.08], [9.9, 11.24, 7.81], [0.5, 9.05, 3.82], [11.15, 0.83, 5.53], [6.94, 10.98, 2.01], [5.38, 6.22, 1.75], [2.17, 3.02, 9.7], [5.74, 8.4, 7.77], [4.97, 2.84, 9.37], [2.22, 7.83, 5.05], [8.87, 6.49, 5.07], [2.79, 8.8, 8.88], [6.27, 6.99, 10.13], [0.76, 11.27, 0.83], [10.31, 5.09, 7.01], [3.72, 4.38, 0.27], [7.19, 10.94, 8.7], [9.72, 9.22, 5.78], [1.41, 10.35, 6.4], [8.46, 8.85, 3.08], [4.57, 0.15, 2.08], [3.35, 10.81, 0.0], [1.06, 4.36, 2.27], [4.98, 9.51, 10.1], [3.96, 3.95, 3.1], [10.52, 5.34, 0.58], [7.84, 1.94, 9.66], [0.43, 2.13, 7.81], [10.58, 6.9, 2.64], [3.72, 7.17, 6.98], [8.71, 7.05, 0.12], [5.11, 1.83, 4.47], [1.14, 7.81, 1.32], [9.74, 0.01, 2.31], [2.41, 2.36, 4.7], [2.58, 1.89, 1.73], [6.81, 8.89, 5.49], [9.63, 4.48, 3.22], [8.91, 0.11, 0.07], [11.32, 7.09, 10.14], [11.29, 3.44, 4.98], [4.97, 7.43, 4.31], [0.53, 7.18, 7.42], [5.1, 8.92, 1.54], [9.0, 2.78, 0.86], [1.71, 0.08, 3.74], [3.79, 3.14, 6.97], [0.43, 6.07, 4.91], [1.42, 11.24, 8.93], [8.55, 3.67, 5.59], [6.3, 2.48, 1.77], [10.5, 1.23, 10.04], [5.78, 4.12, 5.28], [9.14, 9.42, 9.62], [10.87, 4.46, 9.39], [6.02, 0.85, 11.0], [10.08, 9.06, 0.8], [6.67, 1.85, 7.02], [11.06, 2.05, 2.57], [7.28, 9.4, 0.09], [4.48, 5.48, 9.16]], "Ta": [[3.56, 3.88, 8.68], [0.29, 0.3, 7.34], [1.98, 6.34, 6.39], [5.51, 10.36, 0.39], [10.66, 6.25, 8.53], [8.52, 8.33, 4.9], [3.92, 3.52, 5.06], [7.27, 2.59, 0.03], [7.96, 7.91, 10.11], [10.51, 3.94, 1.72], [2.09, 9.76, 4.76], [4.25, 7.58, 2.61], [5.03, 8.41, 6.02], [10.01, 4.93, 5.18], [3.08, 10.52, 9.45], [0.64, 1.89, 4.27], [2.76, 3.71, 1.76], [7.0, 2.67, 5.42], [0.3, 2.82, 9.61], [5.11, 5.72, 11.29], [6.04, 1.11, 2.94], [8.85, 11.25, 9.42], [8.65, 10.0, 1.61]]}}, "density": {"method": "The volume that VASP's r²SCAN+rVV10 gave after the learned potential's quench.", "known_error": "It was 4% from the measured density (root mean square) in 45 oxide glasses and dense films.", "g_per_cm3": 6.98}, "thermal_conductivity": {"method": "Calculated by the harmonic theory of Allen and Feldman, in r²SCAN+rVV10 without spin, by our plane-wave PAW DFT code. That relaxed the cell's atoms again at its volume, to 0.003 eV/Å, and found its force constants by perturbation theory, at 500 eV and Γ. They were interpolated to 4×4×4 wavevectors, with the long-ranged forces of the Born charges. A mode's diffusivity sums its couplings to the others by the heat flux, and we gave that sum's delta function a Gaussian's standard deviation of 1.1 meV, which is four spacings of the lower half of the modes. The modes have Bose–Einstein statistics, and the structure is frozen at every temperature. Anharmonicity, the long free paths of sound waves, any electrons' heat and a film's interfaces are left out.", "known_error": "It usually reads low, and it failed its check on films. For about 55 bulk oxide glasses at room temperature, it gave a median 0.8 of the measured value, and 0.65 to 1.1 for eight in ten. About a quarter of those were measured as diffusivities, which we multiplied by our own heat capacities. For 19 oxide and nitride films the median was 0.8 too, but that range was 0.5 to 1.6, and it predicted the changes between one laboratory's films no better than assuming none. In–Zn and In–Ga–Zn oxides read 0.45 to 0.75, and no oxide of Hf or Zr could be checked. Other temperatures are nearly unchecked, and the cold values can be much lower still, as Si₃N₄'s was at 100 K.", "at_300_k_w_per_m_k": 0.616, "along_x_y_and_z_at_300_k_w_per_m_k": [0.607, 0.597, 0.646], "by_temperature_w_per_m_k": {"100 K": 0.328, "150 K": 0.438, "200 K": 0.517, "250 K": 0.574, "300 K": 0.616, "400 K": 0.672, "500 K": 0.705, "600 K": 0.726}}, "dielectric_response": {"method": "Perturbation theory in r²SCAN+rVV10 by our DFT code, on a shifted 2×2×2 mesh, with the ions' part from the harmonic modes at Γ. One soft mode can dominate that part in a cell.", "known_error": "These weren't themselves checked against measurements. In 356 oxide cells both constants were a median 2% above those of a method in VASP, whose static constant erred by about 25% against measured oxides. That one was 1.6 to 1.8 times too high for five of nine films with much La or Zr, and only 0.4 to 0.6 of the four highest measured constants, those of Nb₂O₅, SrTa₂O₆, LaLuO₃ and a bismuth borate.", "electronic_dielectric_constant": 4.12, "static_dielectric_constant": 18.1, "mean_born_charges_e": {"Hf": 5.53, "Nb": 5.71, "O": -2.46, "Ta": 6.11}}, "run_times": ["r²SCAN+rVV10 relaxation, perturbation theory with a field and Allen–Feldman sums in our DFT code (100 atoms): 655 s on 16 vCPUs (AMD EPYC)."]}